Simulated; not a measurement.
{"material": "amorphous Si₆₆La₃₄ oxide", "nominal_atomic_percent": {"La": 12.01, "O": 64.66, "Si": 23.32}, "how_its_cells_were_made": "The learned potential PET-MAD-S 1.6 cooled 6 melts of about 100 atoms (starting temperature 3600 to 4100 K) at 79 to 89 K/ps, with its pressure corrected to DFT's, to 45% of their starting temperature, and then to 300 K in a few ps. VASP, in r²SCAN+rVV10 without spin, then relaxed each glass's atoms and volume at 0 K. Springs kept the hot anions from pairing. So fast a quench leaves more disorder than a real glass has, and the composition may really crystallise or unmix.", "cell": "Number 4 of 6. One cell's values scatter about the glass's.", "atoms_in_the_cell": {"La": 12, "O": 64, "Si": 23}, "structure": {"method": "A learned potential's quench, last relaxed in r²SCAN+rVV10 by our DFT code.", "cubic_cell_side_angstrom": 11.152, "positions_angstrom": {"La": [[4.11, 8.58, 5.15], [10.13, 1.02, 3.56], [8.01, 4.91, 10.2], [7.61, 1.78, 1.02], [0.53, 10.63, 6.45], [8.77, 5.74, 2.55], [6.91, 1.88, 8.0], [6.05, 8.94, 9.74], [1.36, 0.44, 0.29], [5.18, 5.25, 3.5], [2.21, 3.38, 8.94], [3.32, 6.74, 10.58]], "O": [[8.92, 10.88, 1.99], [4.92, 8.17, 0.58], [0.38, 1.6, 9.71], [4.68, 4.82, 5.65], [3.27, 7.13, 3.43], [10.97, 7.74, 9.45], [1.95, 4.93, 4.05], [7.44, 10.69, 8.47], [5.73, 6.24, 9.92], [5.68, 0.48, 1.47], [10.7, 9.68, 4.41], [7.49, 8.85, 6.69], [10.59, 4.55, 2.07], [8.45, 8.39, 9.08], [4.89, 10.78, 10.03], [7.4, 4.56, 4.07], [2.02, 10.11, 9.78], [11.0, 6.67, 6.92], [2.34, 4.29, 6.55], [9.18, 5.47, 8.33], [3.23, 1.65, 10.85], [7.86, 4.08, 1.15], [6.5, 4.2, 8.41], [8.53, 6.56, 5.94], [3.24, 10.46, 2.01], [0.62, 2.94, 5.17], [1.2, 0.66, 2.86], [6.01, 2.04, 10.38], [7.35, 8.98, 1.01], [3.1, 4.48, 10.77], [5.67, 2.69, 4.09], [4.08, 5.25, 8.16], [7.51, 2.56, 5.97], [9.75, 9.33, 0.0], [10.96, 3.21, 7.93], [3.4, 10.37, 7.4], [9.86, 4.37, 5.97], [6.27, 6.74, 7.49], [10.09, 1.45, 6.09], [9.03, 6.81, 0.0], [8.13, 2.11, 3.4], [9.89, 9.93, 7.46], [2.04, 5.74, 1.59], [4.56, 0.33, 3.9], [5.46, 9.32, 2.87], [2.07, 1.42, 7.18], [10.66, 3.87, 10.55], [3.09, 2.55, 4.54], [4.67, 1.25, 6.2], [9.6, 8.32, 2.44], [2.27, 9.99, 4.58], [0.98, 9.33, 2.26], [1.52, 8.58, 7.72], [8.8, 2.4, 9.48], [6.54, 6.84, 2.28], [3.13, 6.93, 6.28], [1.43, 3.14, 1.1], [6.12, 7.38, 4.98], [0.51, 7.11, 3.49], [4.27, 1.66, 8.57], [3.88, 8.3, 8.92], [1.68, 6.08, 8.87], [10.28, 1.97, 1.25], [3.92, 3.92, 2.09]], "Si": [[4.64, 1.19, 10.22], [1.92, 6.29, 3.16], [10.59, 2.96, 6.33], [9.59, 7.98, 10.21], [2.04, 3.67, 5.04], [9.63, 5.75, 6.85], [0.72, 7.17, 8.21], [7.12, 7.32, 6.21], [10.38, 2.67, 9.42], [2.73, 9.36, 8.58], [5.68, 5.56, 8.45], [8.41, 9.56, 7.86], [3.57, 5.44, 6.6], [2.68, 4.2, 1.17], [8.89, 9.41, 1.39], [10.95, 3.43, 1.01], [4.49, 1.76, 4.65], [6.03, 8.25, 1.74], [4.8, 10.79, 2.44], [3.55, 0.87, 7.33], [7.28, 2.99, 4.46], [11.02, 8.62, 3.25], [1.96, 10.42, 3.06]]}}, "density": {"method": "The volume that VASP's r²SCAN+rVV10 gave after the learned potential's quench.", "known_error": "It was 4% from the measured density (root mean square) in 45 oxide glasses and dense films.", "g_per_cm3": 3.99}, "thermal_conductivity": {"method": "Calculated by the harmonic theory of Allen and Feldman, in r²SCAN+rVV10 without spin, by our plane-wave PAW DFT code. That relaxed the cell's atoms again at its volume, to 0.003 eV/Å, and found its force constants by perturbation theory, at 500 eV and Γ. They were interpolated to 4×4×4 wavevectors, with the long-ranged forces of the Born charges. A mode's diffusivity sums its couplings to the others by the heat flux, and we gave that sum's delta function a Gaussian's standard deviation of 1.3 meV, which is four spacings of the lower half of the modes. The modes have Bose–Einstein statistics, and the structure is frozen at every temperature. Anharmonicity, the long free paths of sound waves, any electrons' heat and a film's interfaces are left out.", "known_error": "It usually reads low, and it failed its check on films. For about 55 bulk oxide glasses at room temperature, it gave a median 0.8 of the measured value, and 0.65 to 1.1 for eight in ten. About a quarter of those were measured as diffusivities, which we multiplied by our own heat capacities. For 19 oxide and nitride films the median was 0.8 too, but that range was 0.5 to 1.6, and it predicted the changes between one laboratory's films no better than assuming none. In–Zn and In–Ga–Zn oxides read 0.45 to 0.75, and no oxide of Hf or Zr could be checked. Other temperatures are nearly unchecked, and the cold values can be much lower still, as Si₃N₄'s was at 100 K.", "at_300_k_w_per_m_k": 0.653, "along_x_y_and_z_at_300_k_w_per_m_k": [0.703, 0.638, 0.617], "by_temperature_w_per_m_k": {"100 K": 0.347, "150 K": 0.464, "200 K": 0.546, "250 K": 0.607, "300 K": 0.653, "400 K": 0.716, "500 K": 0.756, "600 K": 0.783}}, "dielectric_response": {"method": "Perturbation theory in r²SCAN+rVV10 by our DFT code, on a shifted 2×2×2 mesh, with the ions' part from the harmonic modes at Γ. One soft mode can dominate that part in a cell.", "known_error": "These weren't themselves checked against measurements. In 356 oxide cells both constants were a median 2% above those of a method in VASP, whose static constant erred by about 25% against measured oxides. That one was 1.6 to 1.8 times too high for five of nine films with much La or Zr, and only 0.4 to 0.6 of the four highest measured constants, those of Nb₂O₅, SrTa₂O₆, LaLuO₃ and a bismuth borate.", "electronic_dielectric_constant": 2.96, "static_dielectric_constant": 10.0, "mean_born_charges_e": {"La": 3.98, "O": -1.94, "Si": 3.31}}, "run_times": ["r²SCAN+rVV10 relaxation, perturbation theory with a field and Allen–Feldman sums in our DFT code (99 atoms): 491 s on 16 vCPUs (AMD EPYC)."]}